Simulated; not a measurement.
{"formula": "Rb2U2HfSe6", "space_group": "C2/m", "property": "electric field gradients and quadrupole couplings", "method": {"name": "r²SCAN+rVV10", "program": "dft", "known_error": "In our tests on 74 crystals, none a known magnet or with a U, 83 quadrupole couplings lay typically 10% from the measured ones, but small ones can be far off, and in four salts with nearly degenerate d orbitals Fe's Mössbauer splittings were mostly 1.6 to 3 times too large."}, "notes": ["The gradients are for atoms at rest. Vzz is the tensor's principal value of largest size. A coupling is the size of eQVzz/h, for the isotope's tabulated quadrupole moment Q (Stone, IAEA, INDC(NDS)-0833, 2021). A site's number counts its element's sites in the structure's order.", "Spin–orbit coupling is left out, which can move the gradients at and beside U and Hf. In our tests it moved some heavy elements' by next to nothing, and Bi's in Bi₂Se₃ by over half.", "The gradients are those of the magnetic state, whose order, uneven filling of the orbitals or slight distortion can give a site a gradient or an asymmetry that the structure's symmetry forbids. Where it makes a site's atoms differ, the largest is given. An NQR line leaves out the hyperfine field of that order, which would split it.", "The remaining notes are on the crystal's structure and ground state.", "A partly filled 5f shell has several states in r²SCAN, and a calculation can end in one that is up to 0.1 eV per atom above the lowest, with another gap and another ranking of the magnetic orders.", "The ground state's moments on uranium are the spins alone, without the orbital moments that spin–orbit coupling brings. The real moments on uranium, and their order, may be quite different, or they may vanish.", "r²SCAN puts the filled 5f levels of uranium too high and the empty ones too low, so the real gap may be much wider than r²SCAN's.", "The ground state's band edges weren't searched for again with spin–orbit coupling, so its gap with that may be too wide. The ground state's two gaps alone don't show whether spin–orbit coupling has inverted the bands.", "With spin–orbit coupling a gap in r²SCAN+rVV10 is usually too narrow, unless the bands are inverted, so it needn't be nearer the real one than the gap without.", "r²SCAN+rVV10 can choose the wrong magnetic order, or give one to a crystal that really has none."], "caution": "Some of these results are doubtful; see the notes after them.", "structure": {"cell": {"a": 7.173, "b": 12.272, "c": 8.429, "beta": 107.01}, "sites": [["Rb", "4g", 0, 0.1723, 0], ["U", "4h", 0, 0.3334, 0.5], ["Hf", "2c", 0, 0, 0.5], ["Se", "4i", 0.2419, 0, 0.306], ["Se", "8j", 0.2242, 0.1548, 0.6955]], "relaxed_in": "r²SCAN+rVV10", "starting_structure": "a calculated one from the Alexandria database"}, "values": {"sites": {"Rb": {"Vzz_1e21_V_per_m2": -4.6, "asymmetry": 0.21, "Vzz_axis": "at 45° to its shortest bond (to Se)", "isotope": "87Rb", "quadrupole_coupling_size_MHz": 14.9, "highest_NQR_line_MHz": 7.48}, "U": {"Vzz_1e21_V_per_m2": null}, "Hf": {"Vzz_1e21_V_per_m2": -2.52, "asymmetry": 0.86, "isotope": "177Hf", "quadrupole_coupling_size_MHz": 205, "highest_NQR_line_MHz": 40.5}, "Se1": {"Vzz_1e21_V_per_m2": 4.62, "asymmetry": 0.15}, "Se2": {"Vzz_1e21_V_per_m2": 5.05, "asymmetry": 0.16}}}, "ground_state": {"method": "r²SCAN+rVV10", "program": "dft", "energy_above_hull_meV_per_atom": 17, "magnetic_order": "antiferromagnetic"}, "notes_on_the_results": {"notes": ["In 10²¹ V/m², Vzz comes out as +9.43 (asymmetry 0.03) at U. That isn't given as a value, since the f shell may be partly filled, and this calculation can't be relied on for which of its orbitals are filled.", "Where the asymmetry is near 1, Vzz's sign and axis say little."]}, "run_times": {"this_property": ["r²SCAN+rVV10 single point with electric field gradients (22 atoms, 120 k-points, spin-polarised): 23 min on 32 vCPUs (Intel Xeon)."]}}